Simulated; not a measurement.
{"formula": "Cu8TeS4", "space_group": "Cm", "property": "relaxed structure and formation energy", "method": {"name": "r²SCAN", "program": "dft", "known_error": "On compounds other than oxides and halides in our tests, it missed measured formation enthalpies by 0.06 eV per atom and volumes by 1.6% on average. Its competing phases and elements may have used any of our builds. Put on one zero, their energies agreed within 0.13 meV per atom in nine of ten, but about one magnetic run in fifty ended in another state."}, "notes": ["DFT took every step of the relaxation. No distortion of lower symmetry was looked for, except any that an order of spins or orbitals brings, so the crystal may be unstable against one.", "The values with spin–orbit coupling rest on a further run, with no atom moved. All the others leave it out.", "The hull is built from a list of measured and predicted phases of these elements, in the same method. Most of those were relaxed by a learned potential and then loosely by DFT, which in a few left the potential's cell as it was.", "In our tests the cohesive energies of 22 transition metals missed by 0.4 eV per atom on average, and a compound carries its elements' errors in proportion.", "The states at the Fermi level are averaged over about 0.1 eV.", "A label such as Cu1 counts that element's sites, in the structure's order.", "The formation energy is relative to fcc Cu, trigonal Te and orthorhombic S₈."], "caution": "Some of these results are doubtful; see the notes after them.", "structure": {"cell": {"a": 15.411, "b": 3.754, "c": 11.093, "beta": 133.35}, "sites": [["Cu", "2a", 0, 0, 0], ["Cu", "2a", -0.0029, 0, 0.6017], ["Cu", "2a", 0.1556, 0, 0.4131], ["Cu", "2a", 0.3844, 0, 0.6342], ["Cu", "2a", 0.3961, 0, 0.0301], ["Cu", "2a", 0.6186, 0, 0.8369], ["Cu", "2a", 0.6149, 0, 0.6094], ["Cu", "2a", 0.7782, 0, 0.4091], ["Te", "2a", 0.3719, 0, 0.3684], ["S", "2a", 0.1961, 0, 0.8194], ["S", "2a", 0.52, 0, 0.9134], ["S", "2a", 0.7367, 0, 0.5663], ["S", "2a", 0.9719, 0, 0.1711]], "relaxed_in": "r²SCAN", "before_relaxation": {"source": "a calculated one from the Alexandria database", "space_group": "Cm", "cell": {"a": 15.554, "b": 3.763, "c": 11.212, "beta": 132.61}, "sites": [["Cu", "2a", 0, 0, 0], ["Cu", "2a", 0.0021, 0, 0.6086], ["Cu", "2a", 0.1574, 0, 0.4089], ["Cu", "2a", 0.3856, 0, 0.6357], ["Cu", "2a", 0.3935, 0, 0.0356], ["Cu", "2a", 0.6202, 0, 0.8396], ["Cu", "2a", 0.6219, 0, 0.6168], ["Cu", "2a", 0.784, 0, 0.4117], ["Te", "2a", 0.381, 0, 0.3762], ["S", "2a", 0.199, 0, 0.8215], ["S", "2a", 0.5172, 0, 0.909], ["S", "2a", 0.7369, 0, 0.5624], ["S", "2a", 0.9751, 0, 0.1739]]}}, "values": {"formation_energy_eV_per_atom": -0.148, "energy_above_hull_meV_per_atom": 75, "cohesive_energy_eV_per_atom": 3.63, "band_gap_eV": 0.0, "states_at_fermi_level_per_eV_per_atom": 0.41, "unenhanced_sommerfeld_coefficient_mJ_per_K2_per_mol_of_atoms": 0.96, "density_g_per_cm3": 5.44, "volume_Å3_per_atom": 17.95, "magnetic_order": "none", "formation_energy_with_spin_orbit_eV_per_atom": -0.146, "band_gap_with_spin_orbit_eV": 0.0, "states_at_fermi_level_with_spin_orbit_per_eV_per_atom": 0.41, "dimensions_of_bonding": 3, "is_polar": true, "nearest_neighbours_Å": {"Cu–S": 2.19, "Cu–Te": 2.59}, "neighbours": {"Cu1 and Cu5": "3 S at 2.20 to 2.25 Å and 2 Cu at 2.63 Å [CuS₃, with angles of 115, 117 and 122°; more S from 2.95 Å]", "Cu2": "1 S at 2.25 Å, 7 Cu at 2.46 to 2.74 Å and 2 Te at 2.66 Å", "Cu3": "3 S (1 at 2.19 and 2 at 2.25 Å) and 3 Cu (1 at 2.56 and 2 at 2.69 Å)", "Cu4": "3 S (1 at 2.25 and 2 at 2.63 Å), 6 Cu at 2.56 to 2.74 Å and 1 Te at 2.82 Å", "Cu6": "3 S (1 at 2.19 and 2 at 2.30 Å) and 4 Cu (1 at 2.48, 1 at 2.63 and 2 at 2.67 Å)", "Cu7": "3 S (1 at 2.23 and 2 at 2.55 Å), 3 Cu (1 at 2.48 and 2 at 2.57 Å) and 1 Te at 2.72 Å [CuS₃Te tetrahedron, uneven bonds, angles 95 to 126°]", "Cu8": "1 S at 2.23 Å, 5 Cu (1 at 2.46, 2 at 2.61 and 2 at 2.69 Å) and 2 Te at 2.59 Å", "Te": "6 Cu at 2.59 to 2.82 Å", "S1": "6 Cu (2 at 2.25, 2 at 2.30 and 2 at 2.55 Å)", "S2 and S4": "4 Cu at 2.19 to 2.25 Å", "S3": "6 Cu (2 at 2.23, 2 at 2.25 and 2 at 2.63 Å)"}, "lowest_mixture_of_other_formulas": [{"formula": "Cu3S2", "space_group": "P-42_1m", "share_of_atoms": 0.769, "formation_energy_eV_per_atom": -0.267, "structure_is_by_analogy": true}, {"formula": "Cu7Te4", "space_group": "P-3m1", "share_of_atoms": 0.211, "formation_energy_eV_per_atom": -0.081, "structure_is_from": "OQMD"}, {"formula": "Cu", "share_of_atoms": 0.019}], "energy_above_that_mixture_meV_per_atom": 75, "lower_form_from_a_second_start": {"space_group": "Cm", "cell": {"a": 15.341, "b": 3.889, "c": 10.498, "beta": 135.55}, "sites": [["Cu", "2a", 0, 0, 0], ["Cu", "2a", 0.106, 0, 0.9005], ["Cu", "2a", 0.139, 0, 0.4249], ["Cu", "2a", 0.3716, 0, 0.6288], ["Cu", "2a", 0.3447, 0, 0.0606], ["Cu", "2a", 0.7636, 0, 1.1332], ["Cu", "2a", 0.627, 0, 0.6259], ["Cu", "2a", 0.791, 0, 0.4073], ["Te", "2a", 0.3849, 0, 0.3802], ["S", "2a", 0.1672, 0, 0.7653], ["S", "2a", 0.5439, 0, 0.9365], ["S", "2a", 0.7452, 0, 0.5654], ["S", "2a", 0.9474, 0, 0.1471]]}}, "notes_on_the_results": {"notes": ["Through its 0 to 2 Te and 1 to 3 S, each Cu shares edges with 0 to 3 Cu, and corners with 9 to 14 Cu (Cu–S/Te–Cu 60 to 178°).", "Started from a learned potential's guess instead, DFT relaxes the crystal into another form, with space group Cm and 16.87 Å³ per atom, which is 9 meV per atom lower.", "Neighbours in that form: Cu1 and Cu3 have 3 S at 2.19 to 2.31 Å and 1 Cu at 2.48 to 2.53 Å [CuS₃, flat, with angles of 115, 117, 121 and 122°]. Cu2 has 3 S (1 at 2.19 and 2 at 2.31 Å) and 4 Cu (1 at 2.48, 2 at 2.68 and 1 at 2.73 Å). Cu4 has 3 S (1 at 2.29 and 2 at 2.48 Å), 3 Cu (1 at 2.53 and 2 at 2.57 Å) and 1 Te at 2.76 Å [CuS₃Te tetrahedron, angles 103 to 123°]. Cu5 has 3 S (1 at 2.23 and 2 at 2.25 Å), 3 Cu (2 at 2.69 and 1 at 2.73 Å) and 1 Te at 2.95 Å [CuS₃Te, with angles of 91, 112, 120 and 130°]. Cu6 has 2 S at 2.39 and 2.72 Å, 5 Cu (1 at 2.59, 2 at 2.68 and 2 at 2.69 Å) and 2 Te at 2.66 Å. Cu7 has 3 S (2 at 2.24 and 1 at 2.31 Å) and 1 Te at 2.60 Å [CuS₃Te tetrahedron, angles 100 to 125°]. Cu8 has 1 S at 2.22 Å, 2 Te at 2.55 Å and 3 Cu (2 at 2.57 and 1 at 2.59 Å). Te has 7 Cu at 2.55 to 2.95 Å. S1 has 4 Cu (1 at 2.19, 1 at 2.23 and 2 at 2.24 Å). S2 and S3 have 6 Cu at 2.22 to 2.48 Å. S4 has 5 Cu (4 at 2.19 to 2.25 and 1 at 2.72 Å).", "The other values and the later notes are of the crystal, and not of that form.", "Another structure of this formula, one from Alexandria in space group Cm too but with its atoms arranged differently, lies 8 meV per atom below the crystal. That structure has a formation energy of −0.156 eV per atom and 16.8 Å³ per atom, and is listed with 13 atoms in its primitive cell. On its own mesh of k-points, that structure's gap is zero in r²SCAN.", "No lower state came from starting with parallel spins."]}, "run_times": {"relaxation_and_ground_state": ["The learned potential PET-MAD, first guess at the structure, which DFT may not use (13 atoms): 20 s on 4 vCPUs (Intel Xeon).", "r²SCAN single point, 4 runs (13 atoms): from 15 s (160 k-points, light settings) to 20 s (40 k-points, spin-polarised) on 4 vCPUs (AMD EPYC), summing to 69 s.", "r²SCAN single point, 6 runs (13 atoms): from 11 s (160 k-points, spin-polarised, light settings) to 54 s (432 k-points) on 16 vCPUs, summing to 2.9 min.", "r²SCAN relaxation, 3 runs (13 atoms): from 8 s (81 k-points, 5 steps) to 67 s (180 k-points, 8 steps) on 16 vCPUs, summing to 2.0 min.", "r²SCAN single point with band energies (13 atoms, 192 k-points, bands at 258 k-points): 78 s on 16 vCPUs (Intel Xeon).", "r²SCAN single point with density of states (13 atoms, 81 k-points, 648-point k-mesh for the density of states): 13 s on 16 vCPUs (AMD EPYC).", "r²SCAN+SOC single point with density of states (13 atoms, 81 k-points, 648-point k-mesh for the density of states): 57 s on 16 vCPUs (AMD EPYC).", "Together these used 2.1 vCPU-hours."]}}